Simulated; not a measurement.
{"formula": "YTaO4", "space_group": "I4_1/a", "property": "point defect", "of": {"defect": "Mg on Y's site"}, "method": {"name": "DD-RSH-CAM supercell at one k-point, with the atoms held where r²SCAN left them after a search in PBEsol, and corrected for its size", "program": "VASP 6.6.1, with our DFT code for the band gap and the permittivities, and pydefect 0.10.1 for the correction", "known_error": "Four deep acceptors' levels were 0.4 to 1.2 eV deeper than measured."}, "notes": ["Charges from +1 to −1 were calculated, in a supercell of 60 atoms whose images lie 9.9 Å apart. There, at one mean-value k-point, away from Γ, VASP relaxed ten defect structures with PBEsol, and then, with r²SCAN, the best at each charge that the defect held. A relaxation stops, often at its first step in the second functional, once it is predicted to gain under 4 meV more in the first or 8 meV in the second, and that gain is counted. One that runs out of steps may have up to 50 meV left. The size correction (after Kumagai and Oba) uses a static permittivity of 15 to 21 by axis.", "This Mg has no valence electron left to give once the defect's charge is −1, so at +1 the further holes are on the host's atoms. Only the nearest neighbours are listed, so longer bonds may be left out.", "The remaining notes are on the crystal's structure and ground state.", "In a wide-gap oxide of Ti, V, Nb, Ta, Mo or W, the gap in r²SCAN is typically 0 to 15% below the measured edge of absorption, by our tests."], "caution": "Some of these results are doubtful; see the notes after them.", "structure": {"origin_choice": 2, "cell": {"a": 5.198, "c": 10.96}, "sites": [["Y", "4a", 0, 0.25, 0.125], ["Ta", "4b", 0, 0.25, 0.625], ["O", "16f", 0.1793, 0.0015, 0.7156]], "relaxed_in": "r²SCAN", "starting_structure": "a guess, made by putting other elements into another crystal's structure, and relaxing or resizing it with learned potentials"}, "values": {"host_band_gap_eV": 7.36, "stable_charges": [1, -1], "transition_levels": [{"charges": "+1/-1", "above_valence_band_eV": 1.9, "below_conduction_band_eV": 5.46}]}, "ground_state": {"method": "r²SCAN", "program": "our DFT code", "energy_above_hull_meV_per_atom": 15, "magnetic_order": "none"}, "notes_on_the_results": {"notes": ["VASP then ran DD-RSH-CAM on three of the defect's structures and on the perfect cell, with the atoms held. Those are the states that were stable in r²SCAN or might become so, and the hybrid hasn't tested any other charge. The valence-band top is the perfect cell's highest level, moved by r²SCAN's step from its k-point to the true top, and the gap of 7.4 eV is DD-RSH-CAM's by our DFT code. These values leave out spin–orbit coupling, which narrows the ground state's gap by 0.02 eV. DD-RSH-CAM's share of exact exchange falls from 100% at short range to 24% at long range, which is the inverse of the crystal's electronic permittivity, and is half way between at 0.3 Å. Where a band edge is made of d levels whose shell isn't full, DD-RSH-CAM's gap can be far too wide: by 1 to 3 eV in the monoxides from MnO to NiO (Liu et al., 2020, J. Phys.: Condens. Matter 32, 015502). In our tests it is 0.7 eV too wide in TiO₂, whose shell is empty, and in LiCoO₂, whose cobalt has no moment, it is 6.5 eV where HSE06 gives 4.2.", "As the Fermi level rises through the gap, the defect's charge goes from +1 to −1. (+1/−1) lies 1.90 eV above the valence-band top and 5.46 eV below the conduction-band bottom. It takes more than one electron at once (negative U), and there the charge 0 lies 0.32 eV higher.", "Counting from the valence-band top, the study from r²SCAN's energies, in HSE06's gap of 6.1 eV, has (+1/−1) at 0.99 eV. That puts (+1/−1) 5.06 eV below HSE06's conduction-band bottom.", "At a charge of −1, it has 8 O at 2.25 to 2.42 Å, where Y had 8 O at 2.34 to 2.37 Å. At a charge of +1, it has 7 O at 2.10 to 2.54 Å, where Y had 8 O at 2.34 to 2.37 Å (of which 1 O is now 2.63 Å away), and lies 0.3 Å off the site, and one O atom has moved 1.1 Å off its site, and two O have formed a bond of 1.49 Å.", "At a charge of +1, DD-RSH-CAM leaves a force of 1.5 eV/Å, net of any in the perfect cell, on an atom, so that state might gain up to some tenths of an eV by relaxing.", "The remaining notes are on the crystal's structure and ground state.", "The crystal lies 15 meV per atom above another structure of this formula, a measured one (COD 1535553) in space group P2/c."]}, "run_times": {"this_property": ["Our DFT code, r²SCAN DFPT permittivity and Born charges with their ground state (12 atoms, 75 k-points, further k-points of its own for the field's response): 12 s on 16 vCPUs (AMD EPYC).", "Our DFT code, RPA@r²SCAN dielectric matrix at one q-point with its ground state (12 atoms, 9 k-points, 1,329 empty bands, 150 eV screening cutoff): 26 s on 16 vCPUs (Intel Xeon).", "Our DFT code, DD-RSH-CAM single point (12 atoms, 32 k-points): 16 s on 16 vCPUs (Intel Xeon).", "Our DFT code, DD-RSH-CAM's screened stand-in single point with band energies (12 atoms, 32 k-points, bands at 4 k-points): 35 s on 16 vCPUs (Intel Xeon).", "Our DFT code, r²SCAN single point (12 atoms, 75 k-points): 7 s on 4 vCPUs (Intel Xeon).", "Our DFT code, HSE06 single point with band energies (12 atoms, 32 k-points, bands at 4 k-points): 28 s on 16 vCPUs (Intel Xeon).", "Our DFT code, r²SCAN single point with band energies (12 atoms, 128 k-points, bands at 4 k-points): 9 s on 4 vCPUs (Intel Xeon).", "Our DFT code, r²SCAN DFPT Γ-point phonons, permittivity and Born charges with their ground state (12 atoms, 75 k-points, further k-points of its own for the field's response): 15 s on 16 vCPUs (AMD EPYC).", "pydefect, finite-size charge corrections, 18 runs: 2 to 5 s each on 4 vCPUs (Intel Xeon), summing to 49 s.", "Its runs, timed or not, include those on the perfect crystal, and the semilocal search for the defect's structures."]}}